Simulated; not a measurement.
{"formula": "LaCu2GaSi", "space_group": "P4/nmm", "property": "relaxed structure and formation energy", "method": {"name": "r²SCAN", "program": "dft", "known_error": "On alloys and other crystals with few anions or none in our tests, it missed measured formation enthalpies by 0.05 eV per atom and volumes by 1.5% on average. Its competing phases and elements may have used one too. Put on one zero, their energies agreed within 0.13 meV per atom in nine of ten, but about one magnetic run in fifty ended in another state."}, "notes": ["A learned potential took the relaxation's first steps, and DFT finished it. No distortion of lower symmetry was looked for, except any that an order of spins or orbitals brings, so the crystal may be unstable against one.", "The hull is built from a list of measured and predicted phases of these elements, in the same method. Most of those were relaxed by a learned potential and then loosely by DFT, which in a few left the potential's cell as it was.", "In our tests the cohesive energies of 22 transition metals missed by 0.4 eV per atom on average, and a compound carries its elements' errors in proportion.", "The states at the Fermi level are averaged over about 0.1 eV.", "A label such as Cu1 counts that element's sites, in the structure's order.", "The formation energy is relative to double hcp La, fcc Cu, α-Ga and diamond Si.", "Our list of phases has no other structure of this formula, so none was compared."], "values": {"formation_energy_eV_per_atom": -0.566, "energy_above_hull_meV_per_atom": 0, "cohesive_energy_eV_per_atom": 4.41, "band_gap_eV": 0.0, "states_at_fermi_level_per_eV_per_atom": 0.4, "unenhanced_sommerfeld_coefficient_mJ_per_K2_per_mol_of_atoms": 0.94, "density_g_per_cm3": 6.87, "volume_Å3_per_atom": 17.6, "magnetic_order": "none", "dimensions_of_bonding": 3, "is_polar": false, "nearest_neighbours_Å": {"Cu–Si": 2.39, "Cu–Ga": 2.51, "La–Si": 3.18}, "neighbours": {"La": "4 Si at 3.18 Å, 8 Cu at 3.20 Å and 4 Ga at 3.35 Å [1 more Si at 3.68 Å]", "Cu1": "4 Si at 2.44 Å, 4 Cu at 2.96 Å and 4 La at 3.20 Å", "Cu2": "1 Si at 2.39 Å, 4 Ga at 2.51 Å and 4 La at 3.20 Å", "Ga": "4 Cu at 2.51 Å, 4 Ga at 2.96 Å and 4 La at 3.35 Å [distorted cuboctahedron]", "Si": "5 Cu (1 at 2.39 and 4 at 2.44 Å) and 4 La at 3.18 Å [1 more La at 3.68 Å]"}, "shortest_distances_of_other_pairs_Å": {"Si–Si": 3.88}, "lowest_mixture_of_other_formulas": [{"formula": "LaCu2Si2", "space_group": "I4/mmm", "share_of_atoms": 0.5, "formation_energy_eV_per_atom": -0.615, "structure_is_from": "the Materials Project"}, {"formula": "LaGa2", "space_group": "P6/mmm", "share_of_atoms": 0.3, "formation_energy_eV_per_atom": -0.819, "structure_is_from": "the Materials Project"}, {"formula": "Cu", "share_of_atoms": 0.2}], "energy_above_that_mixture_meV_per_atom": -13}, "structure": {"origin_choice": 2, "cell": {"a": 4.18, "c": 10.073}, "sites": [["La", "2c", 0.25, 0.25, 0.2406], ["Cu", "2a", 0.75, 0.25, 0], ["Cu", "2c", 0.25, 0.25, 0.6377], ["Ga", "2b", 0.75, 0.25, 0.5], ["Si", "2c", 0.25, 0.25, 0.875]], "relaxed_in": "r²SCAN", "before_relaxation": {"source": "a guess, made by putting other elements into another crystal's structure, and relaxing or resizing it with learned potentials", "space_group": "P4/nmm", "origin_choice": 2, "cell": {"a": 4.165, "c": 10.027}, "sites": [["La", "2c", 0.25, 0.25, 0.243], ["Cu", "2a", 0.75, 0.25, 0], ["Cu", "2c", 0.25, 0.25, 0.6349], ["Ga", "2b", 0.75, 0.25, 0.5], ["Si", "2c", 0.25, 0.25, 0.8725]]}}, "notes_on_the_results": {"notes": ["The relaxed crystal is itself among the listed phases, one built by analogy with a form of LaCu₂GaGe.", "No lower state came from starting with parallel or opposed spins."]}, "run_times": {"relaxation_and_ground_state": ["The learned potential PET-MAD, first guess at the structure, which DFT may not use (10 atoms): 14 s on 4 vCPUs (Intel Xeon).", "r²SCAN single point, 10 runs: from 8 s (10 atoms, 196 k-points, light settings) to 34 s (20 atoms, 98 k-points, spin-polarised, light settings) on 4 vCPUs (AMD EPYC), summing to 3.2 min.", "r²SCAN single point, 2 runs (20 atoms, 108 k-points, spin-polarised, light settings): 17 to 21 s each on 16 vCPUs.", "r²SCAN relaxation (10 atoms, 256 k-points, 5 steps): 10 s on 16 vCPUs (AMD EPYC).", "r²SCAN single point with band energies (10 atoms, 256 k-points, bands at 126 k-points): 14 s on 16 vCPUs (AMD EPYC).", "Together these used 30 vCPU-minutes."]}}